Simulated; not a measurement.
{"formula": "AgZn2Al3", "space_group": "Cmc2_1", "property": "optical response and colour of a metal", "method": {"name": "r²SCAN", "program": "dft", "known_error": "In our tests on 21 metals, its reflectance near 633 nm missed the measured one by 4 percentage points in the median, but by 19 to 28 in copper, TiN and AuAl₂, and in an earlier test by 38 in VN."}, "notes": ["The spectrum is that of independent particles, without local fields or spin–orbit coupling. The free electrons' damping isn't calculated, but taken as 0.1 eV. The transitions between bands are smeared by 0.1 eV, and their lifetimes, which would smooth peaks and dips, are left out.", "A reflectance is a flat surface's at normal incidence, and the colour is that of its mirror reflection in daylight. They and ε are means over polarisations. The film is free-standing and has that mean ε, and the sunlight is AM1.5G. The sphere is far smaller than the wavelength, and a value for a range is a mean over photon energy.", "The lowest plasmon is taken as the first energy at which ε₁ rises through zero with an ε₂ under 2, or under 5 if that zero is sharp. The strongest peak of energy loss can lie far higher. Over 8 eV ε₁ often grazes zero, so the plasmon can be many eV wide, and another zero could have counted. Its energy hasn't been tested against measurement."], "structure": {"cell": {"a": 11.216, "b": 6.163, "c": 5.875}, "sites": [["Ag", "4a", 0, 0.043, 0], ["Zn", "8b", 0.1175, 0.2821, 0.2989], ["Al", "4a", 0, 0.3679, 0.6893], ["Al", "8b", 0.2416, 0.0058, 0.0553]], "relaxed_in": "r²SCAN", "starting_structure": "a calculated one from the Alexandria database"}, "values": {"unscreened_plasma_energy_of_free_electrons_eV": 5.66, "least_unscreened_plasma_energy_over_polarisations_eV": 4.34, "polarisation_of_plasmon_and_onset": "along c", "lowest_plasmon_eV": 12.73, "interband_onset_eV": null, "reflectance_percent": {"450 nm": 77, "550 nm": 73, "633 nm": 71, "650 nm": 71}, "permittivity_at_633_nm": {"ε1": -14, "ε2": 44}, "interband_ε2": {"0.5 eV": 75, "0.75 eV": 51, "1 eV": 53, "1.25 eV": 56, "1.5 eV": 54, "2 eV": 42, "3 eV": 15, "5 eV": 2.8}, "plasmonic_quality_−ε1/ε2_at_633_nm": 0.32, "colour_CIELAB": {"L*": 89, "a*": -1, "b*": -3, "C*": 3}, "sunlight_absorbed_by_an_opaque_piece_percent": 27, "daylight_through_a_10_nm_film_percent": 8, "width_of_hyperbolic_range_eV": 0.0, "absorption_of_a_small_sphere_in_water_um2_per_um3": {"400 to 700 nm": 6.6, "700 to 1350 nm": 2.6}, "mean_interband_ε2_from_800_to_2500_nm": 55}, "ground_state": {"method": "r²SCAN", "program": "dft", "energy_above_hull_meV_per_atom": 87, "magnetic_order": "none"}, "notes_on_the_results": {"notes": ["The free electrons' plasma energy is 5.66 eV (4.3 along a, 5.2 along b and 7.1 along c). The plasmon is given for light polarised along c, where the crystal conducts best. With the transitions between bands, the lowest plasmon lies at 12.73 eV, where that polarisation's ε₁ rises through zero and ε₂, with the free electrons' part, is 0.69.", "For light polarised along c, the ε₂ of the transitions between bands is already over 1 at 0.3 eV, the lowest energy that is looked at, so no onset is given. A clear window, in which it stays under 1 just above the plasmon, is looked for only where the plasmon lies under 5 eV.", "At 633 nm, depending on the polarisation, it reflects 70% along a, 71% along b and 73% along c, a contrast of 3 points.", "The absorption of a small sphere of it in water has no strong, clear peak between 0.5 and 5 eV, but rises to 83 μm² per μm³ by 5 eV. The sphere's plasmon needs ε₁ near −3.5 and a small ε₂.", "From 0.58 eV to 1.39 eV, ε₁ is negative for one polarisation and positive for another. But to count as hyperbolic it has to be larger in size than ε₂ in both, and no such range is 0.05 eV wide. Within that stretch it comes nearest at 0.88 eV, where ε is 34 + 55i along a, −2.8 + 68i along b and −47 + 51i along c."]}, "run_times": {"this_property": ["r²SCAN single point with independent-particle optics (12 atoms, 300 k-points, 115 bands, k·p interpolation between the k-points): 2.0 min on 4 vCPUs (AMD EPYC)."]}}